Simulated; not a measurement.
{"formula": "Nb4SiC2S", "space_group": "P-6m2", "property": "relaxed structure and formation energy", "method": {"name": "r²SCAN", "program": "dft", "known_error": "On alloys and other crystals with few anions or none in our tests, it missed measured formation enthalpies by 0.05 eV per atom and volumes by 1.5% on average. Its competing phases and elements may have used any of our builds. Put on one zero, their energies agreed within 0.13 meV per atom in nine of ten, but about one magnetic run in fifty ended in another state."}, "notes": ["A learned potential took the relaxation's first steps, and DFT finished it. No distortion of lower symmetry was looked for, except any that an order of spins or orbitals brings, so the crystal may be unstable against one.", "The hull is built from a list of measured and predicted phases of these elements, in the same method. Most of those were relaxed by a learned potential and then loosely by DFT, which in a few left the potential's cell as it was.", "In our tests the cohesive energies of 22 transition metals missed by 0.4 eV per atom on average, and a compound carries its elements' errors in proportion.", "The states at the Fermi level are averaged over about 0.1 eV.", "A label such as Nb1 counts that element's sites, in the structure's order.", "Our list of phases has no other structure of this formula, so none was compared."], "values": {"formation_energy_eV_per_atom": -0.763, "energy_above_hull_meV_per_atom": 65, "cohesive_energy_eV_per_atom": 6.84, "band_gap_eV": 0.0, "states_at_fermi_level_per_eV_per_atom": 0.42, "unenhanced_sommerfeld_coefficient_mJ_per_K2_per_mol_of_atoms": 0.99, "density_g_per_cm3": 6.83, "volume_Å3_per_atom": 13.84, "magnetic_order": "none", "dimensions_of_bonding": 3, "is_polar": false, "nearest_neighbours_Å": {"Nb–C": 2.21, "Nb–S": 2.6, "Nb–Si": 2.65}, "neighbours": {"Nb1": "3 C at 2.21 Å, 3 S at 2.60 Å and 10 Nb (3 at 2.97, 6 at 3.29 and 1 at 3.56 Å) [NbC₃S₃ octahedron, angles 78 to 96°]", "Nb2": "3 C at 2.22 Å, 3 Si at 2.65 Å and 9 Nb (3 at 2.97 and 6 at 3.29 Å)", "Si": "6 Nb at 2.65 Å [trigonal prism]", "C": "6 Nb (3 at 2.21 and 3 at 2.22 Å)", "S": "6 Nb at 2.60 Å"}, "shortest_distances_of_other_pairs_Å": {"Si–Si": 3.29}, "lowest_mixture_of_other_formulas": [{"formula": "Nb6C5", "space_group": "P3_112", "share_of_atoms": 0.458, "formation_energy_eV_per_atom": -0.702, "structure_is_by_analogy": true}, {"formula": "Nb10Si6C", "space_group": "P-31m", "share_of_atoms": 0.283, "formation_energy_eV_per_atom": -0.747, "structure_is_by_analogy": true}, {"formula": "Nb2S3", "space_group": "P6_322", "share_of_atoms": 0.208, "formation_energy_eV_per_atom": -1.341, "structure_is_from": "our own calculations"}, {"formula": "SiC", "space_group": "P6_3mc", "share_of_atoms": 0.05, "formation_energy_eV_per_atom": -0.3, "structure_is_from": "our own calculations"}], "energy_above_that_mixture_meV_per_atom": 65}, "structure": {"cell": {"a": 3.287, "c": 11.837}, "sites": [["Nb", "2g", 0, 0, 0.3497], ["Nb", "2h", "1/3", "2/3", 0.1569], ["Si", "1a", 0, 0, 0], ["C", "2i", "2/3", "1/3", 0.2543], ["S", "1d", "1/3", "2/3", 0.5]], "relaxed_in": "r²SCAN", "before_relaxation": {"source": "a calculated one from the Open Quantum Materials Database", "space_group": "P-6m2", "cell": {"a": 3.285, "c": 11.979}, "sites": [["Nb", "2g", 0, 0, 0.3504], ["Nb", "2h", "1/3", "2/3", 0.1564], ["Si", "1a", 0, 0, 0], ["C", "2i", "2/3", "1/3", 0.2536], ["S", "1d", "1/3", "2/3", 0.5]]}}, "notes_on_the_results": {"notes": ["Through its 3 C and 3 S, Nb1 shares a face with 1 Nb, edges with 9 Nb, and corners with 9 Nb (Nb–C/S–Nb 137 to 179°). Through its 3 C, Nb2 shares edges with 3 Nb, and corners with 9 Nb (Nb–C–Nb 95 to 179°). That count leaves out Si.", "The formation energy is relative to bcc Nb, diamond Si, graphite and orthorhombic S₈.", "No lower state came from starting with parallel or opposed spins."]}, "run_times": {"relaxation_and_ground_state": ["The learned potential PET-MAD, first guess at the structure, which DFT may not use (8 atoms): 11 s on 4 vCPUs (AMD EPYC).", "r²SCAN single point, 10 runs: from 7 s (8 atoms, 363 k-points, light settings) to 33 s (16 atoms, 242 k-points, spin-polarised, light settings) on 4 vCPUs (Intel Xeon), summing to 2.3 min.", "r²SCAN single point, 2 runs (16 atoms, 288 k-points, spin-polarised, light settings): 28 to 30 s each on 16 vCPUs (Intel Xeon).", "r²SCAN relaxation (8 atoms, 484 k-points, 5 steps): 17 s on 4 vCPUs (Intel Xeon).", "r²SCAN relaxation (8 atoms, 1,125 k-points, 5 steps): 14 s on 16 vCPUs (Intel Xeon).", "r²SCAN single point with band energies (8 atoms, 576 k-points, bands at 184 k-points): 24 s on 4 vCPUs (Intel Xeon).", "Together these used 32 vCPU-minutes."]}}